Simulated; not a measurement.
{"formula": "NbMoNi14", "space_group": "P4/mmm", "property": "plasma frequency and Fermi velocity", "method": {"name": "r²SCAN", "program": "The DFT code and BoltzTraP2 26.3.1", "known_error": "In our tests on 28 metals, its plasma frequencies missed the measured ones by 13% in the median and were mostly too high, most of all in the magnets Fe and FeSn, at 1.7 and 2.6 times the measured."}, "notes": ["BoltzTraP2 interpolated the bands from 4883 irreducible k-points. The sums over the Fermi surface are at 300 K, without spin–orbit coupling. The plasma frequency is Drude's, unscreened. All electrons are taken to have one mean free path λ, which isn't calculated. Correlations that make electrons heavier are left out.", "These are the figures of the magnetic order that is given, and can change much with that order.", "The remaining notes are on the crystal's structure and ground state.", "r²SCAN can give a metal moments that are too large, or that the real one lacks, and can choose the wrong order."], "caution": "The crystal's structure or ground state is in some doubt; see the notes after the results.", "values": {"plasma_frequency_eV": 2.61, "rms_fermi_velocity_1e5_m_per_s": 1.68, "resistivity_times_mean_free_path_1e-16_ohm_m2": 16.3, "lowest_plasma_frequency_eV": 1.94, "highest_plasma_frequency_eV": 2.88, "resistivity_times_mean_free_path_along_best_axis_1e-16_ohm_m2": 13.9, "resistivity_times_mean_free_path_along_worst_axis_1e-16_ohm_m2": 24.9, "spin_polarisation_of_current_percent": 6}, "structure": {"cell": {"a": 5.051, "c": 6.997}, "sites": [["Nb", "1a", 0, 0, 0], ["Mo", "1c", 0.5, 0.5, 0], ["Ni", "1b", 0, 0, 0.5], ["Ni", "1d", 0.5, 0.5, 0.5], ["Ni", "2e", 0, 0.5, 0.5], ["Ni", "2f", 0, 0.5, 0], ["Ni", "8r", 0.252, 0.252, 0.2563]], "relaxed_in": "r²SCAN", "starting_structure": "a calculated one from the Alexandria database"}, "ground_state": {"method": "r²SCAN", "program": "dft", "energy_above_hull_meV_per_atom": 43, "magnetic_order": "ferromagnetic", "kind_of_order_is_decided_in_this_method": false}, "notes_on_the_results": {"notes": ["The plasma frequency is 2.88 eV in the ab plane and 1.94 along c, with a root mean square of 2.61.", "The resistivity times λ is 13.9 × 10⁻¹⁶ Ω m² in the ab plane and 24.9 along c, with a harmonic mean of 16.3.", "The mean plasma frequency is 1.90 eV for the majority spin and 1.78 eV for the minority spin, which add in squares. In these sums the two spins have 0.11 and 0.92 states per eV and atom, with root-mean-square velocities of 3.78 and 1.21 × 10⁵ m/s. With one relaxation time, the current's spin polarisation is 6%, in favour of the majority spin.", "The remaining notes are on the crystal's structure and ground state.", "The magnetic order is undecided, since the lowest states are too close to rank with confidence."]}, "run_times": {"this_property": ["r²SCAN single point with band energies, 42 runs (16 atoms, 1,200 k-points, spin-polarised): from 25 s (bands at 50 k-points) to 2.4 min (bands at 271 k-points) on 16 vCPUs, summing to 41 min.", "BoltzTraP2, band interpolation and Boltzmann transport, 5 runs (16 atoms): from 6 s (27 bands, 50 irreducible k-points) to 35 s (30 bands, 1,869 irreducible k-points) on 4 vCPUs (Intel Xeon), summing to 64 s.", "BoltzTraP2, band interpolation and Boltzmann transport (16 atoms, 30 bands, 4,883 irreducible k-points): 3.0 min on 32 vCPUs (AMD EPYC).", "Together these used 13 vCPU-hours."]}}